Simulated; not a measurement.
{"formula": "Ga2O3", "crystal": "β-Ga2O3", "space_group": "C2/m", "property": "how much a point defect lowers the lattice thermal conductivity", "of": {"defect": "P on O's site", "site": "4i (0.4963, 0, 0.7561)", "charge": -1, "unpaired_electrons": 0, "guest's_distance_from_that_site_in_r²SCAN_Å": 0.58, "masses_amu": {"P": 31.0, "O": 16.0}, "1e20_per_cm3_as_percent_of_the_atoms": 0.11}, "series": ["Defects on O's site in β-Ga2O3, at a charge of −1, as scatterers of heat", "P on O's site in β-Ga2O3, at each charge, as a scatterer of heat", "P on O's site in different crystals, at a charge of −1, as a scatterer of heat"], "method": {"programs": "VASP 6.6.1 for the forces, phono3py 4.13 for three-phonon scattering and the Boltzmann equation, FourPhonon 1.3 for four-phonon scattering, and our own scripts for the sum over the three lowest branches, isotope scattering (by Tamura's formula), relaxations, force constants and T-matrix", "steps": ["The defect's spin and starting structure were taken from a separate search of ours in VASP, among several structures.", "It was relaxed in r²SCAN in supercells of 90 and 160 sites, and from r²SCAN's structure in HSE06 and in PBEsol in 90, each at that method's own lattice constants, in a uniform background charge. Its distances and stretching constants are given for the large supercell in r²SCAN, and for the small one in the other two.", "In each of those, force constants were calculated for the guest and its first neighbours, and for any far-moved or spin-bearing atoms and their neighbours, by moves of ±0.02 Å, with symmetry used for equivalent atoms. In r²SCAN's small supercell that was done for the nearest 20 atoms, out to about the second neighbours, and every method takes the outer ones' part from there. HSE06 and PBEsol take the change from the small supercell to the large one from r²SCAN. Further out, to about 9 Å, the change in the force constants comes from the defect's strain and the pure crystal's third-order constants.", "Each phonon's rate of scattering is the T-matrix's, which holds to all orders for one defect in an endless crystal (after Mingo and others, 2010). It's averaged over the defect's orientations, multiplied by the concentration, and added to the phonon's other rates. A rate that is given for a frequency is a weighted mean over the phonons within about 12% of it, each scaled to it as the fourth power (or within about 20% and as the square, for the pure crystal's). So near a sharp resonance it can be far from the rate at that very frequency. Mass and bonds interfere, so their separate parts don't add up to the whole. A resonance here is a frequency at which one scattering channel's phase shift rises through an odd multiple of π/2, where that channel scatters as strongly as it can. It may be sharp or very broad, and is counted only if the shift goes on by at least 0.1π before it falls back. The shifts are found with the crystal's spectrum smoothed over about 0.2% of its highest frequency, so a resonance that needs a sharper feature of that spectrum, such as a flat band's edge, isn't counted. In 200 tests on coarser grids of frequencies and wavevectors, 96% gave the same result within 3%. In the others the lowest resonance moved by up to 60%, or was found on only one grid.", "The pure crystal was relaxed in each method, at 0 K and with no thermal expansion. HSE06's was relaxed in r²SCAN with the hybrid's change in the forces and stress added, as found in a supercell of 90 atoms.", "Its harmonic force constants come from moving each atom by ±0.02 Å, in r²SCAN in a supercell of 160 atoms. HSE06's and PBEsol's are those, plus the method's own difference from r²SCAN in 90 atoms. Each supercell has one k-point, away from Γ, and a cutoff of 420 eV. The dipoles' long-range part has VASP's Born charges in PBEsol, and the electronic permittivity in r²SCAN from our DFT code. It's multiplied by 1.05 in HSE06 and 0.91 in PBEsol, as fitted to their distant force constants.", "Its third- and fourth-order constants were fitted to the forces in small, randomly shaken supercells, in r²SCAN and in PBEsol. HSE06 has no fit of its own. It takes r²SCAN's, with the third order multiplied by 0.99, the ratio of the two methods' cubic forces in one shaken supercell.", "The conductivity is the lattice's alone, with three-phonon, four-phonon and natural isotope scattering, and is a mean over directions unless one is named. Relaxation times were summed over a mesh of 2,990 wavevectors, except in the three lowest branches, which our own script summed over 6,000 distinct ones that crowd towards Γ. There the three- and four-phonon rates are interpolated, with the three-phonon ones near Γ calculated on meshes two and four times as fine. For longer waves than were calculated, both are taken to fall as the square of the frequency. What the full solution of the Boltzmann equation adds to the relaxation times' result was taken from a mesh of 126 wavevectors, and the tunnelling between branches was added."], "known_error": "This method missed our pass mark against measurements at 300 K. For 11 impurities that give few free carriers, r²SCAN's added thermal resistivity is typically off by a factor of 1.6, either way, where the mark was 1.5. The worst three are off by 2.5 to 3, and the conductivity itself typically by 22%. Of 21 pairs of their samples that differ clearly, 15 are in the right order. A twelfth impurity gave no result. No oxide is in that check. It's much worse for dopants that give free carriers. For five in Si, 3C-SiC and GaN, the measured added resistivity is typically four times r²SCAN's, and can be far more, probably because the carriers' own scattering is left out. So these values aren't those of a crystal with that many free carriers. The change in the force constants is cut off beyond the nearest atoms, in every method alike. Against r²SCAN's own forces for a frozen sound wave, on ten dopants, that put the bonds' part of the scattering off by about 10% in the middle of the acoustic band, and by a typical factor of 1.5 (2.7 at worst) at the lowest frequencies tested, either way. Against published calculations of 12 defects, r²SCAN's added resistivity is within 40% for nine. For three shallow dopants it's about two to four times smaller than theirs, which we haven't explained."}, "results": {"r²SCAN": {"mean_conductivity_at_300_K_without_free_carriers_W_per_m_K": {"pure": 19.0, "1e17 per cm³": 19.0, "1e18 per cm³": 19.0, "1e19 per cm³": 18.3, "1e20 per cm³": 14.6, "1e21 per cm³": 7.84}, "defects_per_cm3_that_lower_it_by": {"a tenth": 3.1e+19, "half": 5.5e+20}, "with_1e20_defects_per_cm3": {"fall_at_300_K_percent": 23, "added_thermal_resistivity_at_300_K_m_K_per_kW": 16, "conductivity_at_300_K_with_part_of_the_scattering_W_per_m_K": {"the change of mass alone": 18.8, "the change of the bonds alone": 14.7}, "other_conductivities_W_per_m_K": {"along a, at 300 K": {"pure": 14.1, "with_defects": 11.3}, "along b, at 300 K": {"pure": 24.5, "with_defects": 18.1}, "across a and b, at 300 K": {"pure": 18.6, "with_defects": 14.5}, "at 200 K": {"pure": 32.5, "with_defects": 21.9}, "at 400 K": {"pure": 13.6, "with_defects": 11.2}, "at 600 K": {"pure": 8.71, "with_defects": 7.68}, "with boundaries that limit free paths to 20 nm, at 300 K": {"pure": 6.17, "with_defects": 5.06}, "with boundaries that limit free paths to 100 nm, at 300 K": {"pure": 10.2, "with_defects": 7.69}, "with boundaries that limit free paths to 1000 nm, at 300 K": {"pure": 15.0, "with_defects": 11.1}}, "below_which_half_of_the_heat_is_carried_by_relaxation_times_at_300_K": {"frequency_THz": {"pure": 2.3}, "free_path_nm": {"pure": 79}}, "mean_scattering_rates_of_phonons_at_300_K_per_ns": {"1 THz": {"by_the_defects": 1.5, "by_their_mass_alone": 0.0035, "by_their_bonds_alone": 1.5, "in_the_pure_crystal": 16}, "1.5 THz": {"by_the_defects": 10, "by_their_mass_alone": 0.018, "by_their_bonds_alone": 9.9, "in_the_pure_crystal": 36}, "2 THz": {"by_the_defects": 78, "by_their_mass_alone": 0.065, "by_their_bonds_alone": 72, "in_the_pure_crystal": 63}, "3 THz": {"by_the_defects": 110, "by_their_mass_alone": 0.35, "by_their_bonds_alone": 110, "in_the_pure_crystal": 130}, "4 THz": {"by_the_defects": 100, "by_their_mass_alone": 1.4, "by_their_bonds_alone": 100, "in_the_pure_crystal": 210}, "6 THz": {"by_the_defects": 95, "by_their_mass_alone": 14, "by_their_bonds_alone": 96, "in_the_pure_crystal": 320}}}, "lowest_resonance": {"frequency_THz": 2.7}, "the_guest's_neighbours": [{"to": "3 Ga", "distance_Å": 2.17, "stretching_constant_eV_per_Å2": 14.0}], "O's_neighbours_in_the_pure_crystal": [{"to": "2 Ga", "distance_Å": 1.84, "stretching_constant_eV_per_Å2": 13.1}, {"to": "1 Ga", "distance_Å": 1.94, "stretching_constant_eV_per_Å2": 6.0}], "principal_stiffnesses_against_moving_that_atom_alone_eV_per_Å2": {"P": [11.3, 20.9, 27.6], "O in the pure crystal": [5.3, 22.5, 25.8]}}, "HSE06": {"mean_conductivity_at_300_K_without_free_carriers_W_per_m_K": {"pure": 16.4, "1e17 per cm³": 16.4, "1e18 per cm³": 16.4, "1e19 per cm³": 15.9, "1e20 per cm³": 13.0, "1e21 per cm³": 7.17}, "defects_per_cm3_that_lower_it_by": {"a tenth": 3.8e+19, "half": 6.5e+20}, "with_1e20_defects_per_cm3": {"fall_at_300_K_percent": 21, "added_thermal_resistivity_at_300_K_m_K_per_kW": 16, "conductivity_at_300_K_with_part_of_the_scattering_W_per_m_K": {"the change of mass alone": 16.3, "the change of the bonds alone": 13.1}, "other_conductivities_W_per_m_K": {"along a, at 300 K": {"pure": 12.1, "with_defects": 10.0}, "along b, at 300 K": {"pure": 20.9, "with_defects": 16.0}, "across a and b, at 300 K": {"pure": 16.3, "with_defects": 13.1}, "at 200 K": {"pure": 27.7, "with_defects": 19.4}, "at 400 K": {"pure": 11.8, "with_defects": 9.96}, "at 600 K": {"pure": 7.61, "with_defects": 6.85}, "with boundaries that limit free paths to 20 nm, at 300 K": {"pure": 5.65, "with_defects": 4.73}, "with boundaries that limit free paths to 100 nm, at 300 K": {"pure": 9.04, "with_defects": 7.06}, "with boundaries that limit free paths to 1000 nm, at 300 K": {"pure": 13.1, "with_defects": 10.0}}, "below_which_half_of_the_heat_is_carried_by_relaxation_times_at_300_K": {"frequency_THz": {"pure": 2.2}, "free_path_nm": {"pure": 74}}, "mean_scattering_rates_of_phonons_at_300_K_per_ns": {"1 THz": {"by_the_defects": 1.8, "by_their_mass_alone": 0.0034, "by_their_bonds_alone": 1.8, "in_the_pure_crystal": 21}, "1.5 THz": {"by_the_defects": 12, "by_their_mass_alone": 0.017, "by_their_bonds_alone": 12, "in_the_pure_crystal": 47}, "2 THz": {"by_the_defects": 82, "by_their_mass_alone": 0.065, "by_their_bonds_alone": 77, "in_the_pure_crystal": 82}, "3 THz": {"by_the_defects": 120, "by_their_mass_alone": 0.29, "by_their_bonds_alone": 120, "in_the_pure_crystal": 160}, "4 THz": {"by_the_defects": 110, "by_their_mass_alone": 1.1, "by_their_bonds_alone": 110, "in_the_pure_crystal": 280}, "6 THz": {"by_the_defects": 97, "by_their_mass_alone": 17, "by_their_bonds_alone": 97, "in_the_pure_crystal": 380}}}, "lowest_resonance": {"frequency_THz": 2.7}, "the_guest's_neighbours": [{"to": "3 Ga", "distance_Å": 2.17, "stretching_constant_eV_per_Å2": 14.4}], "O's_neighbours_in_the_pure_crystal": [{"to": "2 Ga", "distance_Å": 1.84, "stretching_constant_eV_per_Å2": 12.7}, {"to": "1 Ga", "distance_Å": 1.94, "stretching_constant_eV_per_Å2": 5.4}], "principal_stiffnesses_against_moving_that_atom_alone_eV_per_Å2": {"P": [11.7, 20.8, 27.7], "O in the pure crystal": [5.7, 21.9, 26.0]}}, "PBEsol": {"mean_conductivity_at_300_K_without_free_carriers_W_per_m_K": {"pure": 17.2, "1e17 per cm³": 17.2, "1e18 per cm³": 17.1, "1e19 per cm³": 16.6, "1e20 per cm³": 13.5, "1e21 per cm³": 7.33}, "defects_per_cm3_that_lower_it_by": {"a tenth": 3.5e+19, "half": 6e+20}, "with_1e20_defects_per_cm3": {"fall_at_300_K_percent": 21, "added_thermal_resistivity_at_300_K_m_K_per_kW": 16, "conductivity_at_300_K_with_part_of_the_scattering_W_per_m_K": {"the change of mass alone": 17.0, "the change of the bonds alone": 13.6}, "other_conductivities_W_per_m_K": {"along a, at 300 K": {"pure": 12.5, "with_defects": 10.2}, "along b, at 300 K": {"pure": 22.4, "with_defects": 16.9}, "across a and b, at 300 K": {"pure": 16.8, "with_defects": 13.4}, "at 200 K": {"pure": 29.1, "with_defects": 20.1}, "at 400 K": {"pure": 12.3, "with_defects": 10.3}, "at 600 K": {"pure": 7.93, "with_defects": 7.08}, "with boundaries that limit free paths to 20 nm, at 300 K": {"pure": 5.83, "with_defects": 4.82}, "with boundaries that limit free paths to 100 nm, at 300 K": {"pure": 9.48, "with_defects": 7.3}, "with boundaries that limit free paths to 1000 nm, at 300 K": {"pure": 13.8, "with_defects": 10.4}}, "below_which_half_of_the_heat_is_carried_by_relaxation_times_at_300_K": {"frequency_THz": {"pure": 2.2}, "free_path_nm": {"pure": 72}}, "mean_scattering_rates_of_phonons_at_300_K_per_ns": {"1 THz": {"by_the_defects": 1.5, "by_their_mass_alone": 0.004, "by_their_bonds_alone": 1.4, "in_the_pure_crystal": 18}, "1.5 THz": {"by_the_defects": 9.7, "by_their_mass_alone": 0.02, "by_their_bonds_alone": 9.3, "in_the_pure_crystal": 40}, "2 THz": {"by_the_defects": 68, "by_their_mass_alone": 0.079, "by_their_bonds_alone": 64, "in_the_pure_crystal": 70}, "3 THz": {"by_the_defects": 100, "by_their_mass_alone": 0.54, "by_their_bonds_alone": 100, "in_the_pure_crystal": 140}, "4 THz": {"by_the_defects": 100, "by_their_mass_alone": 2.2, "by_their_bonds_alone": 96, "in_the_pure_crystal": 230}, "6 THz": {"by_the_defects": 96, "by_their_mass_alone": 15, "by_their_bonds_alone": 98, "in_the_pure_crystal": 350}}}, "lowest_resonance": {"frequency_THz": 2.7}, "the_guest's_neighbours": [{"to": "3 Ga", "distance_Å": 2.18, "stretching_constant_eV_per_Å2": 13.5}], "O's_neighbours_in_the_pure_crystal": [{"to": "2 Ga", "distance_Å": 1.84, "stretching_constant_eV_per_Å2": 12.2}, {"to": "1 Ga", "distance_Å": 1.94, "stretching_constant_eV_per_Å2": 5.6}], "principal_stiffnesses_against_moving_that_atom_alone_eV_per_Å2": {"P": [11.2, 18.7, 25.1], "O in the pure crystal": [4.6, 20.7, 24.1]}}}, "agreement": "At 300 K, 1e20 of these defects per cm³ lower the mean conductivity by 23% in r²SCAN, 21% in HSE06 and 21% in PBEsol. So the methods agree closely on the added resistivity, whose largest value is 1.01 times the smallest. Beside that of the O that it replaces, the guest's mean stiffness is 12% higher in r²SCAN, 12% higher in HSE06 and 11% higher in PBEsol. In every method the change of the bonds alone scatters more than that of mass. The lowest resonance is at 2.7 THz in r²SCAN, 2.7 THz in HSE06 and 2.7 THz in PBEsol.", "structure": {"host": {"cell_in_Å": {"r²SCAN": {"a": 12.276, "b": 3.047, "c": 5.822, "β": 103.8}, "HSE06": {"a": 12.285, "b": 3.042, "c": 5.807, "β": 103.736}, "PBEsol": {"a": 12.273, "b": 3.049, "c": 5.811, "β": 103.733}}, "sites_in_r²SCAN": [["Ga", "4i", 0.0907, 0.0, 0.295], ["Ga", "4i", 0.3412, 0.0, 0.1853], ["O", "4i", 0.1647, 0.0, 0.6094], ["O", "4i", 0.1733, 0.0, 0.0629], ["O", "4i", 0.4963, 0.0, 0.7561]], "starting_structure": "a measured one from the Crystallography Open Database"}, "the_guest's_place_in_r²SCAN_as_fractions_of_the_cell": [0.519, 0.001, 0.856], "nearby_atoms_in_r²SCAN_in_Å_from_the_guest_with_x_along_a_and_y_in_the_plane_of_a_and_b": [["P", 0.0, 0.0, 0.0], ["Ga", -1.18, -1.61, -0.86], ["Ga", -1.18, 1.6, -0.86], ["Ga", 2.1, 0.0, -0.57], ["O", -0.87, 0.0, 2.6], ["O", 1.68, -1.78, 1.3], ["O", 1.69, 1.77, 1.3], ["Ga", 0.24, 1.49, 2.43], ["Ga", 0.24, -1.5, 2.44], ["O", -2.55, -1.58, 0.48], ["O", -2.55, 1.58, 0.48], ["O", -0.13, 3.12, -0.62], ["O", -0.13, -3.13, -0.62], ["O", 2.32, 1.65, -1.49], ["O", 2.32, -1.66, -1.49], ["Ga", -2.69, 0.0, 1.9]]}, "notes": {"on all the methods": ["These values are for this defect alone, spread at random, with no clusters or precipitates. The higher concentrations may be far more than the crystal can dissolve.", "A charged defect comes with free carriers or with other defects that balance its charge, and their own scattering is left out, as is any heat that carriers conduct. For a shallow dopant, the free carriers can scatter more than the dopant does.", "The charge's pull on the ions is included only within the supercell. In 16 tests in r²SCAN, carrying it on to 11 Å by Coulomb's law typically raised the added resistivity by about 10% (from −4 to +21%), so it's probably a little low here, unless other charges screen that pull. The rates at the lowest frequencies typically rose by half, and at most nearly threefold, while some others fell. In 56 more tests it moved the lowest resonance by over 10% in about a tenth, and at most by a factor of two.", "In r²SCAN the guest has moved 0.6 Å off the site of the O that it replaces, so it isn't a plain substitution.", "Spin–orbit coupling is left out.", "In r²SCAN, the added resistivity at 1e20 per cm³ changes by 3.5% without the finest mesh of wavevectors, by relaxation times, and by 1.6% if the second neighbours' own force constants come from the strain alone.", "One of the pure crystal's shear moduli can be found from its long waves in two ways, which elasticity requires to agree. As speeds of sound, they differ by 8% in r²SCAN, probably from errors in the supercell's most distant force constants. ", "The pure crystal's own force constants and scattering rates were calculated once beforehand, in 1,291 core-hours, which the runs below leave out.", "VASP prints its BRMIX warning once in a charged cell's first, rough run, since that starts from neutral atoms' density. That one is harmless."]}, "run_times": ["r²SCAN relaxation in VASP, 2 runs (90 atoms): 827 to 1,528 s each on 16 vCPUs (AMD EPYC).", "r²SCAN force constants in VASP, 7 runs (90 atoms): 1,162 to 2,093 s each on 16 vCPUs (AMD EPYC, Intel Xeon).", "the change in the force constants, and the supercell's stability, 4 runs: 2 s each on 4 vCPUs (AMD EPYC, Intel Xeon).", "r²SCAN relaxation in VASP, 2 runs (160 atoms): 1,117 to 1,757 s each on 32 vCPUs (AMD EPYC).", "r²SCAN force constants in VASP, 9 runs (160 atoms): 2,002 to 3,595 s each on 32 vCPUs (AMD EPYC, Intel Xeon).", "the T-matrix, and the Boltzmann equation in phono3py, 3 runs: 104 to 173 s each on 16 vCPUs (AMD EPYC, Intel Xeon).", "the scattering's phase shifts, for any resonances, 3 runs: 62 to 66 s each on 16 vCPUs (AMD EPYC, Intel Xeon).", "HSE06 relaxation in VASP, 2 runs (90 atoms): 1,374 to 1,584 s each on 32 vCPUs (AMD EPYC).", "HSE06 force constants in VASP, 9 runs (90 atoms): 2,345 to 4,188 s each on 32 vCPUs (AMD EPYC, Intel Xeon).", "PBEsol relaxation in VASP (90 atoms): 331 s on 16 vCPUs (Intel Xeon).", "PBEsol force constants in VASP, 2 runs (90 atoms): 933 to 2,812 s each on 16 vCPUs (AMD EPYC)."]}